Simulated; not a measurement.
{"material": "amorphous Ge₁₃As₈Te₇₂Se₇", "family": "infrared chalcogenide glasses", "design": {"base": "Te", "second": "Ge", "second_percent": 13, "third": "Se", "third_percent": 7, "fourth": "As", "fourth_percent": 8}, "nominal_atomic_percent": {"As": 8.0, "Ge": 13.0, "Se": 7.0, "Te": 72.0}, "method": "One cell of this glass, which learned potentials quenched from the melt and DFT then relaxed. One cell's values scatter about the glass's. The melts were cooled under a load, which was chosen to bring six trial glasses near their measured densities. So fast a quench leaves more disorder than a real glass has, and the composition may really crystallise or unmix. VASP then calculated the cells in r²SCAN+rVV10 at one k-point, without spin. A cell counts as relaxed if no force is over 0.15 eV/Å. A learned potential proposes how the ions follow a strain or a field, and directions in which it slides are pinned. That can leave one cell's modulus a fifth too high. The moduli are Voigt's averages, an upper bound. Neighbours are counted within 0.4 Å of the sum of their covalent radii but not across four-membered rings, and their means are over the atoms. The mean bond length averages each kind of bond's median. The formation energy is from the elements' crystals and molecules, whose runs had their own cutoff and k-meshes, with no correction. The electrons' responses are plain r²SCAN's. The spectrum is of independent electrons on a finer mesh, with the empty bands raised by HSE06's shift. Tauc's line is fitted where α is 100,000 to 400,000 per cm. The index is at 1550 nm, from that spectrum alone. The index leaves out the defects' absorption, below the Tauc gap or under 0.25 eV in r²SCAN. A nearly gapless cell's index can be a fifth from the others'.", "check_against_measurements": {"summary": "Against measurements on chalcogenide films and glasses, this method's mean error, and its root-mean-square error in a change, were: density 3% low and 4% (32 cases, and 1 with no value); Young's modulus 14% low and 20% (32 cases); index 7% high and 11% (18 cases); dielectric constant κ 4% high and 24% (8 cases, and 2 with no value); Tauc gap 22% low and 29% (27 cases). Over amorphous materials of all sorts, they were 1% high and 2% for 50 bond lengths, and 1% high and 13% for 53 coordination numbers. Between like materials the Tauc gap did no better than predicting no change. There were too few cases to judge dielectric constant κ. No formation energy or thermal conductivity was compared.", "properties": {"density": {"bar": "met", "least_change_taken_as_resolved": "10%"}, "Young's modulus": {"bar": "missed, with an error in a change of 20%, against a bar of 13% and 44% for predicting no change", "least_change_taken_as_resolved": "22%"}, "refractive index": {"bar": "missed, with an error in a change of 11%, against a bar of 3.5% and 22% for predicting no change", "least_change_taken_as_resolved": "13%"}, "mean bond length": {"bar": "missed, with an error in a change of 2.7% among films, against a bar of 2% and 22% for predicting no change", "least_change_taken_as_resolved": "4%"}, "mean coordination number": {"bar": "missed, with an error in a change of 13% (15% among films), against a bar of 10% and 69% for predicting no change", "least_change_taken_as_resolved": "17%"}}, "failed": {"Tauc gap, between like materials": "an error in a change of 29%, against a bar of 9% and 24% for predicting no change"}}, "atoms_in_the_cell": {"As": 8, "Ge": 13, "Se": 7, "Te": 72}, "density_g_per_cm3": 5.411, "youngs_modulus_gpa": 19.771, "mean_coordination": 2.48, "mean_bond_length_angstrom": 2.695, "formation_energy_ev_per_atom": 0.065, "bulk_modulus_gpa": 16.432, "shear_modulus_gpa": 7.607, "failures": [], "structure_from_the_learned_potential": {"cubic_cell_side_angstrom": 14.978, "positions_angstrom": {"As": [[4.221, 1.936, 2.146], [9.468, 1.097, 12.455], [9.867, 4.784, 13.163], [10.948, 8.931, 1.889], [9.894, 1.89, 14.823], [6.536, 0.862, 14.123], [1.502, 2.505, 4.148], [12.848, 8.714, 3.566]], "Ge": [[6.527, 10.03, 6.338], [0.306, 4.424, 13.495], [6.1, 10.699, 9.899], [8.258, 5.801, 7.811], [5.557, 9.293, 2.679], [10.407, 6.313, 6.536], [8.061, 12.819, 7.653], [5.938, 3.037, 6.259], [14.337, 1.378, 3.728], [13.9, 1.229, 0.135], [8.128, 7.434, 4.313], [2.56, 4.522, 7.071], [11.19, 0.921, 4.923]], "Se": [[6.607, 7.146, 2.515], [6.225, 12.542, 6.231], [0.089, 0.072, 1.864], [5.97, 3.419, 1.458], [6.987, 3.758, 8.274], [8.177, 10.604, 8.706], [6.805, 6.934, 6.237]], "Te": [[3.168, 6.647, 11.769], [8.436, 6.194, 14.847], [11.617, 0.096, 0.709], [9.861, 8.744, 13.049], [4.464, 1.319, 9.585], [12.166, 2.832, 3.398], [13.779, 10.87, 13.087], [14.916, 7.326, 5.888], [10.426, 4.039, 9.507], [6.951, 13.388, 13.185], [4.227, 9.549, 4.817], [1.808, 6.874, 7.89], [0.283, 9.096, 11.55], [12.302, 4.876, 7.551], [4.734, 0.772, 6.779], [9.026, 9.846, 4.666], [13.33, 3.794, 0.166], [5.004, 6.882, 9.197], [1.862, 13.431, 5.202], [4.044, 5.024, 0.497], [14.895, 10.15, 8.983], [2.169, 2.57, 13.718], [5.792, 6.275, 13.59], [4.246, 4.65, 5.098], [7.207, 11.268, 2.141], [3.166, 3.789, 9.583], [1.457, 6.666, 14.177], [13.578, 13.592, 9.648], [4.374, 9.477, 8.347], [3.776, 9.132, 0.759], [4.904, 13.092, 10.089], [6.239, 9.571, 12.204], [13.543, 11.296, 3.73], [5.444, 0.154, 3.749], [8.029, 0.702, 1.31], [3.472, 13.15, 2.928], [1.236, 14.639, 9.532], [8.125, 3.415, 11.807], [3.341, 9.577, 12.066], [12.158, 7.403, 0.025], [11.958, 1.843, 12.073], [11.747, 11.287, 1.117], [1.075, 12.162, 14.738], [10.043, 12.453, 10.595], [0.55, 3.025, 6.492], [13.235, 7.766, 8.435], [7.784, 7.077, 10.097], [8.081, 14.562, 9.595], [2.022, 6.83, 3.849], [10.952, 8.887, 6.835], [0.302, 0.605, 12.98], [12.389, 1.126, 9.41], [9.85, 13.804, 4.018], [11.607, 10.026, 11.292], [9.542, 2.003, 6.639], [2.477, 12.16, 8.906], [3.124, 12.508, 12.774], [9.299, 12.134, 14.776], [14.414, 7.673, 1.688], [0.772, 10.916, 5.613], [5.339, 11.827, 14.963], [13.487, 14.949, 5.786], [1.695, 10.554, 2.019], [10.174, 5.878, 3.974], [0.824, 4.6, 2.656], [4.156, 0.288, 0.077], [7.847, 2.669, 4.528], [14.249, 5.066, 11.174], [11.043, 13.53, 13.005], [10.447, 12.76, 6.495], [0.269, 2.96, 9.77], [10.594, 6.496, 11.214]]}}, "structure_relaxed_by_dft": {"cubic_cell_side_angstrom": 15.129, "positions_angstrom": {"As": [[4.377, 2.088, 2.113], [9.511, 0.888, 12.541], [10.002, 4.588, 13.289], [11.278, 9.056, 2.095], [10.024, 1.832, 14.83], [6.58, 0.59, 14.284], [1.326, 2.839, 4.133], [13.228, 8.867, 3.732]], "Ge": [[6.649, 10.286, 6.25], [0.345, 4.462, 13.599], [6.046, 10.997, 9.785], [8.448, 5.712, 8.021], [5.752, 9.037, 2.635], [10.618, 6.276, 6.756], [8.149, 12.979, 7.55], [5.887, 3.275, 6.214], [14.356, 1.584, 3.704], [13.996, 1.314, 0.081], [8.292, 7.452, 4.545], [2.568, 4.751, 7.066], [11.144, 0.981, 4.836]], "Se": [[6.792, 6.916, 2.765], [6.339, 12.754, 6.074], [0.097, 0.317, 1.848], [6.166, 3.462, 1.286], [6.95, 3.758, 8.298], [8.124, 10.711, 8.534], [7.024, 7.052, 6.51]], "Te": [[3.333, 6.829, 11.863], [8.57, 6.043, 14.923], [11.767, 0.072, 0.594], [10.074, 8.513, 13.266], [4.086, 1.314, 9.384], [12.105, 2.887, 3.299], [14.017, 11.014, 13.327], [14.932, 7.489, 6.167], [10.393, 3.874, 9.518], [6.891, 13.226, 13.44], [4.223, 9.844, 4.621], [1.856, 7.107, 7.976], [0.307, 9.159, 11.845], [12.405, 4.674, 7.753], [4.685, 0.949, 6.585], [9.022, 9.929, 4.734], [13.454, 3.885, 0.079], [5.12, 7.182, 9.412], [1.67, 13.988, 5.693], [4.236, 5.076, 0.369], [0.074, 10.273, 9.229], [2.137, 2.568, 13.931], [5.957, 6.21, 13.563], [4.218, 5.004, 5.062], [7.294, 11.171, 2.115], [3.509, 4.067, 9.52], [1.517, 6.685, 14.279], [13.409, 13.332, 9.464], [4.245, 9.676, 8.372], [3.894, 8.646, 0.868], [5.236, 13.525, 9.981], [6.28, 9.934, 12.14], [13.54, 11.454, 4.21], [5.669, 0.397, 3.751], [8.214, 0.684, 1.244], [3.148, 14.04, 3.263], [0.814, 14.475, 9.083], [8.213, 3.254, 11.987], [3.421, 9.922, 12.281], [12.549, 7.653, 0.223], [12.021, 1.564, 11.952], [11.871, 11.489, 1.4], [1.062, 12.022, 14.971], [10.017, 12.126, 10.92], [0.58, 3.151, 6.621], [13.364, 8.002, 8.667], [7.975, 7.091, 10.272], [7.897, 14.539, 9.645], [1.858, 7.064, 3.953], [11.204, 8.877, 7.061], [0.211, 0.738, 13.054], [12.296, 0.766, 9.324], [9.845, 13.971, 3.927], [11.654, 9.892, 11.397], [9.402, 1.933, 6.56], [2.406, 12.186, 9.292], [2.828, 12.731, 12.998], [9.507, 11.974, 15.021], [14.89, 8.247, 1.741], [0.777, 11.352, 5.855], [5.314, 11.86, 0.184], [13.463, 0.02, 5.641], [2.825, 10.894, 2.236], [10.343, 5.927, 4.172], [0.449, 4.966, 2.773], [4.238, 0.184, 0.253], [7.805, 2.734, 4.412], [14.558, 4.867, 11.148], [11.1, 13.467, 13.156], [10.517, 12.948, 6.392], [0.993, 2.919, 10.112], [10.682, 6.324, 11.333]]}}, "run_times": ["melt and quench on a learned NEP in LAMMPS, and an anneal on PET-MAD-S 1.6, 6 runs (100 atoms): 701 to 1,382 s each on 4 vCPUs (AMD EPYC, Intel Xeon).", "r²SCAN+rVV10 relaxation in VASP, 6 runs (100 atoms): 1,334 to 3,497 s each on 16 vCPUs (AMD EPYC).", "a step, with no result, 4 runs: 81 to 17,141 s each on 16 vCPUs (AMD EPYC, Intel Xeon).", "r²SCAN+rVV10 elastic constants in VASP, 6 runs (100 atoms): 1,772 to 2,369 s each on 16 vCPUs (AMD EPYC).", "HSE06 levels in VASP, 4 runs (100 atoms): 154 to 262 s each on 16 vCPUs (AMD EPYC, Intel Xeon).", "r²SCAN optical spectrum in VASP, 4 runs (100 atoms): 408 to 1,142 s each on 16 vCPUs (AMD EPYC, Intel Xeon)."]}